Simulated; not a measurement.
{"formula": "Gd3ZnAlS7", "space_group": "P6_3", "property": "infrared spectrum", "method": {"name": "r²SCAN, from the harmonic vibrations at Γ and the Born charges, with those charges from Berry phases, and with the electronic permittivity in HSE06", "program": "dft", "known_error": "In our tests of r²SCAN on 200 measured infrared and Raman lines of 41 crystals, half of the frequencies were within 1.6% and nine in ten within 7%, soft ones worst, but no intensity was compared with a measurement; none of those tests was on a magnet."}, "notes": ["In our tests HSE06's electronic permittivity was 5% below the measured one in MnO, and 7 to 25% below PBEsol+U's in four oxides.", "By symmetry, the optical modes are 12E2, seen in Raman spectra alone; 11A + 11E1, seen in both Raman and infrared spectra; and 12B, seen in neither.", "Only a few kinds of bond are examined in naming a mode's motion, so it may also stretch others.", "The magnetic order has less symmetry than the atoms, and the modes are averaged over its domains, so any splitting that it causes is left out.", "The lines are at their harmonic, transverse frequencies. Stability away from Γ wasn't calculated. Intensities are areas, averaged over directions and for a mole of the formula as it's written. A relative one has the largest as 100, and is null where symmetry forbids the line. Brackets give the direction of the field that is absorbed. Only the main shares of the kinetic energy are given.", "The remaining notes are on the crystal's structure and ground state.", "The gap in r²SCAN is typically 20 to 30% too narrow, by our tests.", "r²SCAN can choose the wrong magnetic order, or give one to a crystal that really has none."], "caution": "The crystal's structure or ground state is in some doubt; see the notes after the results.", "structure": {"cell": {"a": 9.785, "c": 6.21}, "sites": [["Gd", "6c", 0.1524, 0.3792, 0], ["Zn", "2a", 0, 0, 0.1602], ["Al", "2b", "1/3", "2/3", 0.4224], ["S", "2b", "1/3", "2/3", 0.7843], ["S", "6c", 0.0948, 0.572, 0.2686], ["S", "6c", 0.1099, 0.2561, 0.5795]], "relaxed_in": "r²SCAN", "starting_structure": "a calculated one from the Materials Project"}, "values": {"infrared_active_lines": 22, "strongest_line_cm-1": 237, "its_intensity_km_per_mol": 1021, "total_intensity_km_per_mol": 5417, "highest_polar_longitudinal_frequency_cm-1": 485, "lines": [{"frequency_cm-1": 44, "symmetry": "A (∥ c)", "relative_intensity": 0, "raman_active": true, "kinetic_energy": "Zn 62%, Gd 32%"}, {"frequency_cm-1": 47, "symmetry": "A (∥ c)", "relative_intensity": 0, "raman_active": true, "kinetic_energy": "Gd 66%, Zn 26%"}, {"frequency_cm-1": 67, "symmetry": "E2", "relative_intensity": null, "raman_active": true, "kinetic_energy": "Gd 80%"}, {"frequency_cm-1": 68, "symmetry": "B", "relative_intensity": null, "raman_active": false, "kinetic_energy": "Gd 93%"}, {"frequency_cm-1": 75, "symmetry": "E1 (⊥ c)", "relative_intensity": 0, "raman_active": true, "kinetic_energy": "Gd 88%"}, {"frequency_cm-1": 80, "symmetry": "E2", "relative_intensity": null, "raman_active": true, "kinetic_energy": "Gd 59%, Zn 22%, S 19%"}, {"frequency_cm-1": 89, "symmetry": "B", "relative_intensity": null, "raman_active": false, "kinetic_energy": "Gd 74%"}, {"frequency_cm-1": 91, "symmetry": "E1 (⊥ c)", "relative_intensity": 6, "raman_active": true, "kinetic_energy": "Gd 76%"}, {"frequency_cm-1": 93, "symmetry": "E2", "relative_intensity": null, "raman_active": true, "kinetic_energy": "Gd 77%"}, {"frequency_cm-1": 98, "symmetry": "E2", "relative_intensity": null, "raman_active": true, "kinetic_energy": "Gd 53%, Zn 27%, S 19%"}, {"frequency_cm-1": 104, "symmetry": "B", "relative_intensity": null, "raman_active": false, "kinetic_energy": "Zn 72%, Gd 19%"}, {"frequency_cm-1": 118, "symmetry": "E1 (⊥ c)", "relative_intensity": 6, "raman_active": true, "kinetic_energy": "Zn 36%, S 35%, Gd 28%"}, {"frequency_cm-1": 128, "symmetry": "B", "relative_intensity": null, "raman_active": false, "kinetic_energy": "Gd 83%"}, {"frequency_cm-1": 137, "symmetry": "A (∥ c)", "relative_intensity": 7, "raman_active": true, "kinetic_energy": "Gd 62%, S 36%"}, {"frequency_cm-1": 139, "symmetry": "E1 (⊥ c)", "relative_intensity": 53, "raman_active": true, "kinetic_energy": "S 51%, Al 25%, Gd 22%"}, {"frequency_cm-1": 149, "symmetry": "E2", "relative_intensity": null, "raman_active": true, "kinetic_energy": "S 58%, Al 33%"}, {"frequency_cm-1": 159, "symmetry": "A (∥ c)", "relative_intensity": 12, "raman_active": true, "kinetic_energy": "S 66%, Gd 27%"}, {"frequency_cm-1": 176, "symmetry": "B", "relative_intensity": null, "raman_active": false, "kinetic_energy": "S 94%"}, {"frequency_cm-1": 180, "symmetry": "E1 (⊥ c)", "relative_intensity": 45, "raman_active": true, "kinetic_energy": "S 83%"}, {"frequency_cm-1": 180, "symmetry": "A (∥ c)", "relative_intensity": 67, "raman_active": true, "kinetic_energy": "S 57%, Gd 39%"}, {"frequency_cm-1": 195, "symmetry": "E2", "relative_intensity": null, "raman_active": true, "kinetic_energy": "S 87%"}, {"frequency_cm-1": 197, "symmetry": "A (∥ c)", "relative_intensity": 4, "raman_active": true, "kinetic_energy": "S 95%"}, {"frequency_cm-1": 205, "symmetry": "B", "relative_intensity": null, "raman_active": false, "kinetic_energy": "S 63%, Al 19%, Gd 18%"}, {"frequency_cm-1": 211, "symmetry": "A (∥ c)", "relative_intensity": 6, "raman_active": true, "kinetic_energy": "S 87%"}, {"frequency_cm-1": 211, "symmetry": "E1 (⊥ c)", "relative_intensity": 22, "raman_active": true, "kinetic_energy": "S 93%"}, {"frequency_cm-1": 212, "symmetry": "E2", "relative_intensity": null, "raman_active": true, "kinetic_energy": "S 97%"}, {"frequency_cm-1": 223, "symmetry": "B", "relative_intensity": null, "raman_active": false, "kinetic_energy": "S 96%"}, {"frequency_cm-1": 230, "symmetry": "E2", "relative_intensity": null, "raman_active": true, "kinetic_energy": "S 94%"}, {"frequency_cm-1": 230, "symmetry": "E1 (⊥ c)", "relative_intensity": 25, "raman_active": true, "kinetic_energy": "S 96%"}, {"frequency_cm-1": 237, "symmetry": "E1 (⊥ c)", "relative_intensity": 100, "raman_active": true, "kinetic_energy": "S 85%"}, {"frequency_cm-1": 244, "symmetry": "E2", "relative_intensity": null, "raman_active": true, "kinetic_energy": "S 94%"}, {"frequency_cm-1": 248, "symmetry": "B", "relative_intensity": null, "raman_active": false, "kinetic_energy": "S 94%"}, {"frequency_cm-1": 260, "symmetry": "E2", "relative_intensity": null, "raman_active": true, "kinetic_energy": "S 94%"}, {"frequency_cm-1": 268, "symmetry": "A (∥ c)", "relative_intensity": 18, "raman_active": true, "kinetic_energy": "S 80%, Al 20%"}, {"frequency_cm-1": 282, "symmetry": "E1 (⊥ c)", "relative_intensity": 12, "raman_active": true, "kinetic_energy": "S 96%"}, {"frequency_cm-1": 287, "symmetry": "B", "relative_intensity": null, "raman_active": false, "kinetic_energy": "S 88%"}, {"frequency_cm-1": 328, "symmetry": "B", "relative_intensity": null, "raman_active": false, "kinetic_energy": "S 98%", "motion": "stretches Zn–S"}, {"frequency_cm-1": 344, "symmetry": "A (∥ c)", "relative_intensity": 2, "raman_active": true, "kinetic_energy": "S 97%", "motion": "stretches Zn–S"}, {"frequency_cm-1": 354, "symmetry": "A (∥ c)", "relative_intensity": 3, "raman_active": true, "kinetic_energy": "S 99%"}, {"frequency_cm-1": 355, "symmetry": "E2", "relative_intensity": null, "raman_active": true, "kinetic_energy": "S 70%, Zn 29%", "motion": "stretches Zn–S"}, {"frequency_cm-1": 359, "symmetry": "B", "relative_intensity": null, "raman_active": false, "kinetic_energy": "S 99%"}, {"frequency_cm-1": 361, "symmetry": "E1 (⊥ c)", "relative_intensity": 18, "raman_active": true, "kinetic_energy": "S 69%, Zn 30%", "motion": "stretches Zn–S"}, {"frequency_cm-1": 432, "symmetry": "E1 (⊥ c)", "relative_intensity": 73, "raman_active": true, "kinetic_energy": "Al 56%, S 43%", "motion": "stretches Al–S"}, {"frequency_cm-1": 446, "symmetry": "E2", "relative_intensity": null, "raman_active": true, "kinetic_energy": "Al 56%, S 43%", "motion": "stretches Al–S"}, {"frequency_cm-1": 462, "symmetry": "A (∥ c)", "relative_intensity": 50, "raman_active": true, "kinetic_energy": "Al 60%, S 40%", "motion": "stretches Al–S"}, {"frequency_cm-1": 466, "symmetry": "B", "relative_intensity": null, "raman_active": false, "kinetic_energy": "Al 62%, S 38%", "motion": "stretches Al–S"}]}, "ground_state": {"method": "r²SCAN", "program": "dft", "energy_above_hull_meV_per_atom": 41, "magnetic_order": "antiferromagnetic", "kind_of_order_is_decided_in_this_method": false}, "notes_on_the_results": {"notes": ["The Born charges, as means over directions and each element's atoms, are 4.04 for Gd, 1.64 for Zn, 2.64 for Al and −2.34 for S. A line's dipole needn't follow from the mean Born charges, since their principal values run from 1.19 to 1.87 for Zn and from −2.83 to −1.83 for S.", "The remaining notes are on the crystal's structure and ground state.", "The crystal's relaxation moved far from the starting structure.", "The magnetic order is undecided, since the lowest states are too close to rank with confidence."]}, "run_times": {"this_property": ["r²SCAN finite-difference Γ-point phonons with their ground state (24 atoms, 45 k-points, spin-polarised): 2.2 h on 16 vCPUs (Intel Xeon).", "r²SCAN single point with Berry-phase polarisation, 73 runs (24 atoms, 45 k-points, spin-polarised): 27 s to 2.0 min each on 16 vCPUs, summing to 78 min.", "HSE06 single point (24 atoms, 12 k-points, spin-polarised): 64 s on 16 vCPUs (AMD EPYC).", "HSE06 DFPT permittivity and Born charges with their ground state (24 atoms, 12 k-points, further k-points of its own for the field's response, spin-polarised): 24 min on 32 vCPUs (Intel Xeon).", "Together these used 69 vCPU-hours."]}}